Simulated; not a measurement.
{"series": "Ions by the loss of I from MOI, in the gas", "what_changes": "the central atom, M", "about": "These values are gathered from the members' own records, and the series may have further members that aren't given here. A pair of members is compared in the methods that have both. The methods disagree on it if two put it in opposite orders, each by more than any stated margin, and it's otherwise too close to tell if one is within that margin. Signs are counted likewise. A percentage is null where the mean size is within the margin. Agreement between methods doesn't show that they're right.", "quantities": [{"quantity": "the threshold at 0 K of dissociative attachment, with the electron on what is lost, in eV", "methods_and_checks": ["A threshold is the least energy that an electron has to bring for the parts at rest, with no barrier or resonance calculated, and a negative one means that the step gives out energy. Single points in PySCF, in a triple-zeta basis with diffuse functions (quadruple zeta for CCSD(T)), on ωB97X-D3(BJ) structures, with a shared spin–orbit shift and, unless the value is vertical, zero-point energy. A member may never have been made. Each ion has the lowest form that any start reached. Other isomers weren't searched for, and may lie lower. Thresholds of attachment aren't checked against measurements."], "members": [{"member": "e⁻ + TiOI → TiO + I⁻", "ωB97M-V": 0.37, "PBE0-D3(BJ)": 0.27, "r²SCAN-D4": 0.21, "B2GP-PLYP-D3(BJ)": 0.42, "CCSD(T)": 0.33}, {"member": "e⁻ + ZrOI → ZrO + I⁻", "note": "The methods disagree on the spin of ZrO: the triplet is lower in PBE0-D3(BJ) and r²SCAN-D4, by up to 0.09 eV. The relaxed ZrO is taken as the singlet in every method. In ωB97M-V, ZrO is a mixture of spins (⟨S²⟩ is 0.49, against 0.00 for a pure singlet), and no energy is corrected for that.", "ωB97M-V": 0.38, "PBE0-D3(BJ)": 0.54, "r²SCAN-D4": 0.53, "B2GP-PLYP-D3(BJ)": 0.6, "CCSD(T)": 0.33}, {"member": "e⁻ + HfOI → HfO + I⁻", "ωB97M-V": -0.32, "PBE0-D3(BJ)": 0.02, "r²SCAN-D4": 0.28, "B2GP-PLYP-D3(BJ)": 0.0, "CCSD(T)": -0.32}, {"member": "e⁻ + TaOI → TaO + I⁻", "note": "The singlet of TaOI lies too close to its triplet to be sure of its spin.", "ωB97M-V": -0.19, "PBE0-D3(BJ)": 0.19, "r²SCAN-D4": 0.22, "B2GP-PLYP-D3(BJ)": 0.09, "CCSD(T)": -0.22}, {"member": "e⁻ + WOI → WO + I⁻", "note": "The methods disagree on the spin of WO: the singlet is lower in r²SCAN-D4, by up to 0.03 eV. The relaxed WO is taken as the triplet in every method.", "ωB97M-V": 0.01, "PBE0-D3(BJ)": 0.39, "r²SCAN-D4": 0.57, "B2GP-PLYP-D3(BJ)": 0.27, "CCSD(T)": 0.02}, {"member": "e⁻ + RuOI → RuO + I⁻", "note": "The doublet of RuOI lies too close to its quartet to be sure of its spin.", "ωB97M-V": -0.47, "PBE0-D3(BJ)": -0.42, "r²SCAN-D4": -0.38, "B2GP-PLYP-D3(BJ)": -0.34, "CCSD(T)": -0.43}, {"member": "e⁻ + CoOI → CoO + I⁻", "note": "In the reference determinant of B2GP-PLYP-D3(BJ), CoO is a mixture of spins (⟨S²⟩ is 4.24, against 3.75 for a pure quartet), which makes B2GP-PLYP-D3(BJ) less sure.", "ωB97M-V": -0.29, "PBE0-D3(BJ)": -0.04, "r²SCAN-D4": 0.02, "B2GP-PLYP-D3(BJ)": 0.61, "CCSD(T)": -0.18}, {"member": "e⁻ + RhOI → RhO + I⁻", "ωB97M-V": -0.81, "PBE0-D3(BJ)": -0.63, "r²SCAN-D4": -0.48, "B2GP-PLYP-D3(BJ)": -0.5, "CCSD(T)": -0.62}, {"member": "e⁻ + IrOI → IrO + I⁻", "note": "The methods disagree on the spin of IrOI: the triplet is lower in PBE0-D3(BJ), by up to 0.02 eV. The relaxed IrOI is taken as the singlet in every method. The methods disagree on the spin of IrO: the doublet is lower in r²SCAN-D4, by up to 0.04 eV. The relaxed IrO is taken as the quartet in every method. Its own record has more doubts.", "ωB97M-V": -0.3, "PBE0-D3(BJ)": -0.16, "r²SCAN-D4": 0.09, "B2GP-PLYP-D3(BJ)": -0.02, "CCSD(T)": 0.04}, {"member": "e⁻ + NiOI → NiO + I⁻", "note": "In the reference determinant of B2GP-PLYP-D3(BJ), NiO is a mixture of spins (⟨S²⟩ is 2.47, against 2.00 for a pure triplet), which makes B2GP-PLYP-D3(BJ) less sure.", "ωB97M-V": -0.66, "PBE0-D3(BJ)": -0.48, "r²SCAN-D4": -0.44, "B2GP-PLYP-D3(BJ)": -0.34, "CCSD(T)": -0.87}, {"member": "e⁻ + BOI → BO + I⁻", "ωB97M-V": 0.71, "PBE0-D3(BJ)": 0.69, "r²SCAN-D4": 0.53, "B2GP-PLYP-D3(BJ)": 0.68, "CCSD(T)": 0.58}, {"member": "e⁻ + AlOI → AlO + I⁻", "ωB97M-V": -0.05, "PBE0-D3(BJ)": -0.03, "r²SCAN-D4": -0.06, "B2GP-PLYP-D3(BJ)": 0.25, "CCSD(T)": 0.02}, {"member": "e⁻ + GaOI → GaO + I⁻", "ωB97M-V": -0.55, "PBE0-D3(BJ)": -0.44, "r²SCAN-D4": -0.43, "B2GP-PLYP-D3(BJ)": -0.08, "CCSD(T)": -0.37}, {"member": "e⁻ + InOI → InO + I⁻", "ωB97M-V": -0.94, "PBE0-D3(BJ)": -0.81, "r²SCAN-D4": -0.69, "B2GP-PLYP-D3(BJ)": -0.53, "CCSD(T)": -0.68}, {"member": "e⁻ + SiOI → SiO + I⁻", "ωB97M-V": -2.57, "PBE0-D3(BJ)": -2.15, "r²SCAN-D4": -2.08, "B2GP-PLYP-D3(BJ)": -2.35, "CCSD(T)": -2.51}, {"member": "e⁻ + GeOI → GeO + I⁻", "ωB97M-V": -2.72, "PBE0-D3(BJ)": -2.39, "r²SCAN-D4": -2.35, "B2GP-PLYP-D3(BJ)": -2.73, "CCSD(T)": -2.75}, {"member": "e⁻ + SnOI → SnO + I⁻", "ωB97M-V": -2.17, "PBE0-D3(BJ)": -1.96, "r²SCAN-D4": -2.03, "B2GP-PLYP-D3(BJ)": -2.36, "CCSD(T)": -2.43}, {"member": "e⁻ + NOI → NO + I⁻", "ωB97M-V": -2.5, "PBE0-D3(BJ)": -2.23, "r²SCAN-D4": -2.0, "B2GP-PLYP-D3(BJ)": -2.36, "CCSD(T)": -2.34}, {"member": "e⁻ + POI → PO + I⁻", "ωB97M-V": -0.67, "PBE0-D3(BJ)": -0.53, "r²SCAN-D4": -0.53, "B2GP-PLYP-D3(BJ)": -0.63, "CCSD(T)": -0.69}, {"member": "e⁻ + AsOI → AsO + I⁻", "ωB97M-V": -0.87, "PBE0-D3(BJ)": -0.68, "r²SCAN-D4": -0.67, "B2GP-PLYP-D3(BJ)": -0.75, "CCSD(T)": -0.84}], "agreement": {"margin": 0.05, "all methods": {"on_each_member's_sign": {"agree": 14, "disagree": 5, "too_close_to_tell": 1}, "on_each_pair's_order": {"agree": 151, "disagree": 23, "too_close_to_tell": 16}}, "PBE0-D3(BJ) against ωB97M-V": {"on_each_member's_sign": {"agree": 15, "disagree": 1, "too_close_to_tell": 4}, "on_each_pair's_order": {"agree": 177, "disagree": 3, "too_close_to_tell": 10}, "mean_difference": 0.188, "mean_absolute_difference_as_percent_of_the_mean_size": 22.8, "mean_absolute_difference_in_changes_between_members_as_percent_of_their_mean_size": 14.7}, "r²SCAN-D4 against ωB97M-V": {"on_each_member's_sign": {"agree": 14, "disagree": 3, "too_close_to_tell": 3}, "on_each_pair's_order": {"agree": 166, "disagree": 7, "too_close_to_tell": 17}, "mean_difference": 0.246, "mean_absolute_difference_as_percent_of_the_mean_size": 32.0, "mean_absolute_difference_in_changes_between_members_as_percent_of_their_mean_size": 23.0}, "B2GP-PLYP-D3(BJ) against ωB97M-V": {"on_each_member's_sign": {"agree": 14, "disagree": 2, "too_close_to_tell": 4}, "on_each_pair's_order": {"agree": 170, "disagree": 8, "too_close_to_tell": 12}, "mean_difference": 0.227, "mean_absolute_difference_as_percent_of_the_mean_size": 28.5, "mean_absolute_difference_in_changes_between_members_as_percent_of_their_mean_size": 22.0}, "CCSD(T) against ωB97M-V": {"on_each_member's_sign": {"agree": 17, "disagree": 0, "too_close_to_tell": 3}, "on_each_pair's_order": {"agree": 171, "disagree": 7, "too_close_to_tell": 12}, "mean_difference": 0.034, "mean_absolute_difference_as_percent_of_the_mean_size": 12.6, "mean_absolute_difference_in_changes_between_members_as_percent_of_their_mean_size": 15.2}}}, {"quantity": "the threshold at 0 K of dissociative ionisation, in eV", "methods_and_checks": ["A threshold is the least energy that an electron has to bring for the parts at rest, with no barrier or resonance calculated, and a negative one means that the step gives out energy. Single points in PySCF, in a triple-zeta basis with diffuse functions (quadruple zeta for CCSD(T)), on ωB97X-D3(BJ) structures, with a shared spin–orbit shift and, unless the value is vertical, zero-point energy. A member may never have been made. Each ion has the lowest form that any start reached. Other isomers weren't searched for, and may lie lower. The check that follows covers only the members that are marked as within it. On 16 measured thresholds of dissociative ionisation (of halomethanes, three hydrides and three carbonyls), ωB97M-V is off by a mean of 0.25 eV (2.1%), which passes the limit of 3% that was set beforehand, as do its trends."], "members": [{"member": "e⁻ + TiOI → TiO⁺ + I + 2 e⁻", "ωB97M-V": 10.06, "PBE0-D3(BJ)": 10.2, "r²SCAN-D4": 10.24, "B2GP-PLYP-D3(BJ)": 10.14, "CCSD(T)": 10.12}, {"member": "e⁻ + ZrOI → ZrO⁺ + I + 2 e⁻", "ωB97M-V": 9.98, "PBE0-D3(BJ)": 10.21, "r²SCAN-D4": 10.3, "B2GP-PLYP-D3(BJ)": 10.27, "CCSD(T)": 10.15}, {"member": "e⁻ + HfOI → HfO⁺ + I + 2 e⁻", "ωB97M-V": 10.59, "PBE0-D3(BJ)": 10.72, "r²SCAN-D4": 10.88, "B2GP-PLYP-D3(BJ)": 10.69, "CCSD(T)": 10.48}, {"member": "e⁻ + TaOI → TaO⁺ + I + 2 e⁻", "note": "The spin–orbit shift, which is only rough for a transition metal's ions, is 0.34 eV for this value. The singlet of TaOI lies too close to its triplet to be sure of its spin.", "ωB97M-V": 10.81, "PBE0-D3(BJ)": 10.95, "r²SCAN-D4": 11.0, "B2GP-PLYP-D3(BJ)": 10.89, "CCSD(T)": 10.72}, {"member": "e⁻ + WOI → WO⁺ + I + 2 e⁻", "ωB97M-V": 11.0, "PBE0-D3(BJ)": 11.1, "r²SCAN-D4": 11.15, "B2GP-PLYP-D3(BJ)": 11.06, "CCSD(T)": 10.92}, {"member": "e⁻ + RuOI → RuO⁺ + I + 2 e⁻", "note": "The methods disagree on the spin of RuO⁺: the quartet is lower in PBE0-D3(BJ) and r²SCAN-D4, by up to 0.39 eV. The relaxed RuO⁺ is taken as the doublet in every method. The spin–orbit shift, which is only rough for a transition metal's ions, is 0.35 eV for this value. Its own record has more doubts.", "ωB97M-V": 10.79, "PBE0-D3(BJ)": 11.36, "r²SCAN-D4": 11.76, "B2GP-PLYP-D3(BJ)": 11.02, "CCSD(T)": 11.04}, {"member": "e⁻ + CoOI → CoO⁺ + I + 2 e⁻", "ωB97M-V": 11.33, "PBE0-D3(BJ)": 11.52, "r²SCAN-D4": 11.68, "B2GP-PLYP-D3(BJ)": 11.6, "CCSD(T)": 11.44}, {"member": "e⁻ + RhOI → RhO⁺ + I + 2 e⁻", "ωB97M-V": 10.71, "PBE0-D3(BJ)": 11.07, "r²SCAN-D4": 11.36, "B2GP-PLYP-D3(BJ)": 11.09, "CCSD(T)": 10.96}, {"member": "e⁻ + IrOI → IrO⁺ + I + 2 e⁻", "note": "The methods disagree on the spin of IrOI: the triplet is lower in PBE0-D3(BJ), by up to 0.02 eV. The relaxed IrOI is taken as the singlet in every method. CCSD(T) is unsure, since its triples move it by 0.63 eV for this value. Its own record has more doubts.", "ωB97M-V": 11.99, "PBE0-D3(BJ)": 12.09, "r²SCAN-D4": 12.24, "B2GP-PLYP-D3(BJ)": 12.35, "CCSD(T)": 12.25}, {"member": "e⁻ + NiOI → NiO⁺ + I + 2 e⁻", "ωB97M-V": 11.35, "PBE0-D3(BJ)": 11.57, "r²SCAN-D4": 11.84, "B2GP-PLYP-D3(BJ)": 10.94, "CCSD(T)": 11.26}, {"member": "e⁻ + BOI → BO⁺ + I + 2 e⁻", "ωB97M-V": 16.6, "PBE0-D3(BJ)": 16.89, "r²SCAN-D4": 16.82, "B2GP-PLYP-D3(BJ)": 16.64, "CCSD(T)": 16.54}, {"member": "e⁻ + GaOI → GaO⁺ + I + 2 e⁻", "note": "ωB97M-V is 0.44 eV from CCSD(T) for this value, so the main value is unsure.", "ωB97M-V": 12.18, "PBE0-D3(BJ)": 12.31, "r²SCAN-D4": 12.53, "B2GP-PLYP-D3(BJ)": 12.67, "CCSD(T)": 12.61}, {"member": "e⁻ + InOI → InO⁺ (as loosely held pieces) + I + 2 e⁻", "note": "InO⁺ has 1 stretched or broken In–O bond (2.92 Å). Without the long bond, its pieces are In (Hirshfeld charge +0.88) and O (Hirshfeld charge +0.12). So this value isn't comparable with an intact ion's. CCSD(T) is unsure, since its triples move it by 0.62 eV for this value.", "ωB97M-V": 10.9, "PBE0-D3(BJ)": 11.04, "r²SCAN-D4": 11.44, "B2GP-PLYP-D3(BJ)": 11.2, "CCSD(T)": 11.1}, {"member": "e⁻ + SiOI → SiO⁺ + I + 2 e⁻", "ωB97M-V": 11.85, "PBE0-D3(BJ)": 12.22, "r²SCAN-D4": 12.25, "B2GP-PLYP-D3(BJ)": 12.19, "CCSD(T)": 11.98}, {"member": "e⁻ + GeOI → GeO⁺ + I + 2 e⁻", "note": "ωB97M-V is 0.35 eV from CCSD(T) for this value, so the main value is unsure.", "ωB97M-V": 10.9, "PBE0-D3(BJ)": 11.28, "r²SCAN-D4": 11.53, "B2GP-PLYP-D3(BJ)": 11.19, "CCSD(T)": 11.25}, {"member": "e⁻ + SnOI → SnO⁺ + I + 2 e⁻", "ωB97M-V": 10.2, "PBE0-D3(BJ)": 10.43, "r²SCAN-D4": 10.57, "B2GP-PLYP-D3(BJ)": 10.33, "CCSD(T)": 10.3}, {"member": "e⁻ + NOI → NO⁺ + I + 2 e⁻", "ωB97M-V": 9.77, "PBE0-D3(BJ)": 10.31, "r²SCAN-D4": 10.59, "B2GP-PLYP-D3(BJ)": 9.89, "CCSD(T)": 9.81}, {"member": "e⁻ + POI → PO⁺ + I + 2 e⁻", "ωB97M-V": 10.55, "PBE0-D3(BJ)": 11.04, "r²SCAN-D4": 11.09, "B2GP-PLYP-D3(BJ)": 10.67, "CCSD(T)": 10.6}, {"member": "e⁻ + AsOI → AsO⁺ + I + 2 e⁻", "ωB97M-V": 10.38, "PBE0-D3(BJ)": 10.78, "r²SCAN-D4": 10.84, "B2GP-PLYP-D3(BJ)": 10.43, "CCSD(T)": 10.37}], "agreement": {"margin": 0.05, "all methods": {"on_each_member's_sign": {"agree": 19, "disagree": 0}, "on_each_pair's_order": {"agree": 142, "disagree": 21, "too_close_to_tell": 8}}, "PBE0-D3(BJ) against ωB97M-V": {"on_each_member's_sign": {"agree": 19, "disagree": 0}, "on_each_pair's_order": {"agree": 152, "disagree": 10, "too_close_to_tell": 9}, "mean_difference": 0.271, "mean_absolute_difference_as_percent_of_the_mean_size": 2.4, "mean_absolute_difference_in_changes_between_members_as_percent_of_their_mean_size": 13.3}, "r²SCAN-D4 against ωB97M-V": {"on_each_member's_sign": {"agree": 19, "disagree": 0}, "on_each_pair's_order": {"agree": 152, "disagree": 12, "too_close_to_tell": 7}, "mean_difference": 0.43, "mean_absolute_difference_as_percent_of_the_mean_size": 3.9, "mean_absolute_difference_in_changes_between_members_as_percent_of_their_mean_size": 19.1}, "B2GP-PLYP-D3(BJ) against ωB97M-V": {"on_each_member's_sign": {"agree": 19, "disagree": 0}, "on_each_pair's_order": {"agree": 154, "disagree": 10, "too_close_to_tell": 7}, "mean_difference": 0.175, "mean_absolute_difference_as_percent_of_the_mean_size": 2.0, "mean_absolute_difference_in_changes_between_members_as_percent_of_their_mean_size": 15.7}, "CCSD(T) against ωB97M-V": {"on_each_member's_sign": {"agree": 19, "disagree": 0}, "on_each_pair's_order": {"agree": 160, "disagree": 4, "too_close_to_tell": 7}, "mean_difference": 0.103, "mean_absolute_difference_as_percent_of_the_mean_size": 1.3, "mean_absolute_difference_in_changes_between_members_as_percent_of_their_mean_size": 14.1}}}, {"quantity": "the threshold at 0 K of dissociative attachment, with the electron on what remains, in eV", "methods_and_checks": ["A threshold is the least energy that an electron has to bring for the parts at rest, with no barrier or resonance calculated, and a negative one means that the step gives out energy. Single points in PySCF, in a triple-zeta basis with diffuse functions (quadruple zeta for CCSD(T)), on ωB97X-D3(BJ) structures, with a shared spin–orbit shift and, unless the value is vertical, zero-point energy. A member may never have been made. Each ion has the lowest form that any start reached. Other isomers weren't searched for, and may lie lower. Thresholds of attachment aren't checked against measurements."], "members": [{"member": "e⁻ + TiOI → TiO⁻ + I", "ωB97M-V": 2.07, "PBE0-D3(BJ)": 2.2, "r²SCAN-D4": 2.28, "B2GP-PLYP-D3(BJ)": 2.23, "CCSD(T)": 1.95}, {"member": "e⁻ + ZrOI → ZrO⁻ + I", "ωB97M-V": 2.18, "PBE0-D3(BJ)": 2.37, "r²SCAN-D4": 2.45, "B2GP-PLYP-D3(BJ)": 2.44, "CCSD(T)": 2.07}, {"member": "e⁻ + HfOI → HfO⁻ + I", "note": "The spin–orbit shift, which is only rough for a transition metal's ions, is 0.44 eV for this value.", "ωB97M-V": 2.08, "PBE0-D3(BJ)": 2.28, "r²SCAN-D4": 2.3, "B2GP-PLYP-D3(BJ)": 2.45, "CCSD(T)": 2.03}, {"member": "e⁻ + TaOI → TaO⁻ + I", "note": "The singlet of TaOI lies too close to its triplet to be sure of its spin. Its own record has more doubts.", "ωB97M-V": 1.95, "PBE0-D3(BJ)": 2.2, "r²SCAN-D4": 2.35, "B2GP-PLYP-D3(BJ)": 2.34, "CCSD(T)": 1.86}, {"member": "e⁻ + WOI → WO⁻ + I", "note": "The spin–orbit shift, which is only rough for a transition metal's ions, is 0.40 eV for this value.", "ωB97M-V": 1.95, "PBE0-D3(BJ)": 2.31, "r²SCAN-D4": 2.41, "B2GP-PLYP-D3(BJ)": 2.34, "CCSD(T)": 2.02}, {"member": "e⁻ + RuOI → RuO⁻ + I", "note": "The doublet of RuOI lies too close to its quartet to be sure of its spin. In the reference determinant of B2GP-PLYP-D3(BJ), RuO⁻ is a mixture of spins (⟨S²⟩ is 4.10, against 3.75 for a pure quartet), which makes B2GP-PLYP-D3(BJ) less sure.", "ωB97M-V": 1.14, "PBE0-D3(BJ)": 1.37, "r²SCAN-D4": 1.36, "B2GP-PLYP-D3(BJ)": 1.4, "CCSD(T)": 1.06}, {"member": "e⁻ + CoOI → CoO⁻ + I", "note": "The triplet of CoO⁻ lies too close to its quintet to be sure of its spin.", "ωB97M-V": 1.12, "PBE0-D3(BJ)": 1.37, "r²SCAN-D4": 1.45, "B2GP-PLYP-D3(BJ)": 1.57, "CCSD(T)": 1.2}, {"member": "e⁻ + RhOI → RhO⁻ + I", "note": "In the reference determinant of CCSD(T), RhO⁻ is a mixture of spins (⟨S²⟩ is 2.23, against 2.00 for a pure triplet), which makes CCSD(T) less sure.", "ωB97M-V": 0.91, "PBE0-D3(BJ)": 1.02, "r²SCAN-D4": 0.99, "B2GP-PLYP-D3(BJ)": 0.96, "CCSD(T)": 0.76}, {"member": "e⁻ + IrOI → IrO⁻ + I", "note": "The methods disagree on the spin of IrOI: the triplet is lower in PBE0-D3(BJ), by up to 0.02 eV. The relaxed IrOI is taken as the singlet in every method. In ωB97M-V, IrOI is a mixture of spins (⟨S²⟩ is 0.40, against 0.00 for a pure singlet), and no energy is corrected for that.", "ωB97M-V": 0.74, "PBE0-D3(BJ)": 0.84, "r²SCAN-D4": 0.88, "B2GP-PLYP-D3(BJ)": 0.87, "CCSD(T)": 0.79}, {"member": "e⁻ + NiOI → NiO⁻ + I", "note": "The doublet of NiO⁻ lies too close to its quartet to be sure of its spin.", "ωB97M-V": 0.89, "PBE0-D3(BJ)": 1.03, "r²SCAN-D4": 1.08, "B2GP-PLYP-D3(BJ)": 0.6, "CCSD(T)": 0.65}, {"member": "e⁻ + BOI → BO⁻ + I", "ωB97M-V": 0.97, "PBE0-D3(BJ)": 1.25, "r²SCAN-D4": 1.23, "B2GP-PLYP-D3(BJ)": 1.14, "CCSD(T)": 0.99}, {"member": "e⁻ + GaOI → GaO⁻ + I", "ωB97M-V": -0.14, "PBE0-D3(BJ)": 0.14, "r²SCAN-D4": 0.13, "B2GP-PLYP-D3(BJ)": 0.08, "CCSD(T)": -0.06}, {"member": "e⁻ + InOI → InO⁻ + I", "ωB97M-V": -0.12, "PBE0-D3(BJ)": 0.1, "r²SCAN-D4": 0.07, "B2GP-PLYP-D3(BJ)": -0.02, "CCSD(T)": -0.16}, {"member": "e⁻ + SiOI → SiO⁻ + I", "ωB97M-V": 0.35, "PBE0-D3(BJ)": 0.57, "r²SCAN-D4": 0.63, "B2GP-PLYP-D3(BJ)": 0.52, "CCSD(T)": 0.35}, {"member": "e⁻ + GeOI → GeO⁻ + I", "ωB97M-V": -0.01, "PBE0-D3(BJ)": 0.23, "r²SCAN-D4": 0.26, "B2GP-PLYP-D3(BJ)": 0.01, "CCSD(T)": 0.0}, {"member": "e⁻ + SnOI → SnO⁻ + I", "ωB97M-V": 0.11, "PBE0-D3(BJ)": 0.28, "r²SCAN-D4": 0.21, "B2GP-PLYP-D3(BJ)": -0.01, "CCSD(T)": -0.1}, {"member": "e⁻ + NOI → NO⁻ + I", "ωB97M-V": 0.31, "PBE0-D3(BJ)": 0.54, "r²SCAN-D4": 0.7, "B2GP-PLYP-D3(BJ)": 0.5, "CCSD(T)": 0.59}, {"member": "e⁻ + POI → PO⁻ + I", "ωB97M-V": 1.21, "PBE0-D3(BJ)": 1.19, "r²SCAN-D4": 1.16, "B2GP-PLYP-D3(BJ)": 1.23, "CCSD(T)": 1.19}, {"member": "e⁻ + AsOI → AsO⁻ + I", "ωB97M-V": 0.77, "PBE0-D3(BJ)": 0.87, "r²SCAN-D4": 0.86, "B2GP-PLYP-D3(BJ)": 0.93, "CCSD(T)": 0.86}], "agreement": {"margin": 0.05, "all methods": {"on_each_member's_sign": {"agree": 15, "disagree": 3, "too_close_to_tell": 1}, "on_each_pair's_order": {"agree": 146, "disagree": 13, "too_close_to_tell": 12}}, "PBE0-D3(BJ) against ωB97M-V": {"on_each_member's_sign": {"agree": 16, "disagree": 2, "too_close_to_tell": 1}, "on_each_pair's_order": {"agree": 157, "disagree": 4, "too_close_to_tell": 10}, "mean_difference": 0.194, "mean_absolute_difference_as_percent_of_the_mean_size": 19.6, "mean_absolute_difference_in_changes_between_members_as_percent_of_their_mean_size": 10.6}, "r²SCAN-D4 against ωB97M-V": {"on_each_member's_sign": {"agree": 16, "disagree": 2, "too_close_to_tell": 1}, "on_each_pair's_order": {"agree": 155, "disagree": 6, "too_close_to_tell": 10}, "mean_difference": 0.227, "mean_absolute_difference_as_percent_of_the_mean_size": 23.2, "mean_absolute_difference_in_changes_between_members_as_percent_of_their_mean_size": 15.5}, "B2GP-PLYP-D3(BJ) against ωB97M-V": {"on_each_member's_sign": {"agree": 15, "disagree": 1, "too_close_to_tell": 3}, "on_each_pair's_order": {"agree": 151, "disagree": 8, "too_close_to_tell": 12}, "mean_difference": 0.163, "mean_absolute_difference_as_percent_of_the_mean_size": 20.6, "mean_absolute_difference_in_changes_between_members_as_percent_of_their_mean_size": 22.5}, "CCSD(T) against ωB97M-V": {"on_each_member's_sign": {"agree": 17, "disagree": 1, "too_close_to_tell": 1}, "on_each_pair's_order": {"agree": 153, "disagree": 5, "too_close_to_tell": 13}, "mean_difference": -0.0226, "mean_absolute_difference_as_percent_of_the_mean_size": 9.4, "mean_absolute_difference_in_changes_between_members_as_percent_of_their_mean_size": 15.2}}}]}